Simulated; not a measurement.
{"fragment": "F", "formula": "F", "covered_by": "C*, 10 in the cell, or 8.9 a nm²", "face": "Mo(110)", "about": "Part of a network of reactions for the thermal atomic layer deposition of Mo on itself. The slab was cut from the crystal at rev-vdW-DF2's lattice (a = 3.149 Å), and is 6.7 Å thick, with its lowest 50% of atoms held. In rev-vdW-DF2's tests of this slab with Cl, CO and an adatom, a finer k-mesh than the energies' moved an energy of adsorption by up to 0.03 eV (1.5%), a wider cell (where the site was the same) by 0.02 eV (0.8%), and more held layers by 0.02 eV (0.9%), where the percentages are of those energies' mean size. ", "method": "Plane-wave PAW DFT in our DFT code. rev-vdW-DF2 made the structures and vibrations, from starts that learned potentials proposed, and r²SCAN+rVV10, optB88-vdW and RPBE are single points on those structures. optB88-vdW is close kin to rev-vdW-DF2, so their agreement shows little. RPBE has no dispersion, so it binds large fragments too weakly, to the slab and to each other. A star marks what is adsorbed. Energies are electronic, with no zero-point energy unless they say so. PET-MAD ran with D3 dispersion. The slab is Mo64, with its lowest 32 atoms held, in a cell of 1.12 nm² by 22.5 Å, with a dipole correction. Its k-mesh is 2×2 shifted for structures and 3×3 for energies, which are extrapolated from a Gaussian smearing of 0.2 eV. Each energy had a search for lower electronic states. rev-vdW-DF2's also tested for a magnet, and the other methods have spin only where it found one. In a bond or a structure the slab's atoms are marked (s) and the layer's (l), and z is from the slab's highest atom under the layer alone. Atoms count as bonded within 1.22 times the sum of their covalent radii plus 0.1 Å, and hollows of different stacking aren't told apart. Wavenumbers are with the slab held still, so by the reduced mass the stretch of a bond to one of its atoms is too low, by up to about half where that atom is much the lighter. The layer is held still too, so the stretch of a heavy atom's bond to one of its light atoms can be several times too low. The layer's copies are spectators, and whatever the equation names is added to them. Every structure has that same count, which stay whole on the slab but are arranged anew, and its energy is taken against the layer alone, as its own search arranged it, which needn't be the lowest way. What is added can squeeze the spectators into the rest of a small cell, which can cost more than on a wide face at this coverage. Only a metal atom that is added, bare or in a complex, may bond to spectators, and not if one of its ligands is their like. Any other bond to one counts as another species, and so as another step. Whether such a layer would form, or last at a process's temperature, isn't tested here.", "the_layer_alone_in_rev-vdW-DF2": {"copies_by_their_bonds": {"C to 3 Mo": 3, "C to 5 Mo": 3, "C to 6 Mo": 2, "C to 4 Mo": 2}, "copies_under_a_slab_atom": 4, "it_rebuilds_the_face": "It moves atoms of the slab by up to about 1.5 Å."}, "known_errors": ["Against 9 binding energies of H, O and small molecules on Ru, Rh and Ir, derived from measurements, the mean absolute error was 0.33 eV (29% of the mean size) in rev-vdW-DF2, 0.49 (43%) in r²SCAN+rVV10, 0.33 (29%) in optB88-vdW and 0.29 (25%) in RPBE. In rev-vdW-DF2, all of them were too strong. RPBE's error is mostly that of NH₃ and two alkanes, which it binds too weakly or not at all. In rev-vdW-DF2, 7 differences between them of over 0.2 eV (0.61 on average) were 25% off, and 100% had the right sign. So rev-vdW-DF2 missed our pass mark (0.2 eV and 25%, with differences under 50% off and 85% right in sign). Trends between faces are barely tested. No measured case had a halogen, a precursor or a large ligand, or was on Mo or a compound.", "That check is of clean faces. Among spectators only two values were checked, water's binding among O on Ru and CO's barrier to burning among O on Rh (with 0.44 of a layer, against the measured 0.5), and the mean absolute error was 0.18 eV (20% of the mean size) in rev-vdW-DF2, 0.33 (37%) in r²SCAN+rVV10, 0.18 (21%) in optB88-vdW and 0.27 (30%) in RPBE. These are too few for a pass.", "A lower arrangement may exist. A fragment that is no step's reactant has seldom had such a start.", "Of 161 random states and tops on covered faces, a search twice as long from another seed found one lower by over 0.1 eV for 29 (18%), by 1.12 eV at most, and only a higher one for 25. It found one for 1 of the 2 that had none.", "In 14 random cases with no spin in the narrower cells, VASP's r²SCAN+rVV10 gave the saddles' heights over their two ends within 0.008 eV of this program's on average (1.0% of their mean size), and 0.04 eV at worst."], "search": "The learned potential PET-MAD relaxed 56 starts, and then 32 changes to the lowest. Some were set aside, as two spectators came within bonding distance (4 starts). Another learned potential relaxed the lowest again. DFT relaxed 5 of the proposed structures.", "reaction": "F(g) → F*", "its_energy_eV": {"covered": {"rev-vdW-DF2": -5.86, "r²SCAN+rVV10": -5.82, "optB88-vdW": -5.85, "RPBE": -5.52, "range": "0.34 eV, 6% of their mean size (0.04 eV without RPBE)", "signs": "agree"}, "clean": {"rev-vdW-DF2": -5.18, "r²SCAN+rVV10": -5.14, "optB88-vdW": -5.18, "RPBE": -4.61}}, "rise_from_the_clean_face_eV": {"rev-vdW-DF2": -0.68, "r²SCAN+rVV10": -0.67, "optB88-vdW": -0.68, "RPBE": -0.9, "range": "0.23 eV, 31% of their mean size (0.01 eV without RPBE)", "signs": "agree"}, "in_rev-vdW-DF2": {"bonded": "F to 1 Mo", "bonded_on_the_clean_face": "F to 3 Mo", "bonds_to_the_slab_Å": {"F1–Mo(s)": [1.87]}, "bader_charge_e": -0.61, "work_function_eV": {"the_layer_alone": 4.77, "with_it": 5.26}, "wavenumbers_cm-1": "105 127 586", "to_the_nearest_spectators_Å": ["F1–C(l) 3.23", "F1–C(l) 3.29", "F1–C(l) 4.19"], "structure_Å": "F1 0.00 0.00 2.18; Mo(s) 0.28 -0.42 0.38; C(l) 1.77 -1.74 0.10; C(l) -1.33 -0.97 -0.67; C(l) 2.83 2.54 0.42"}, "notes_on_the_results": {"doubts": ["F*, with the layer, moves an atom of the slab by about 1.9 Å, so it doesn't simply lie on the face as that was cut."]}, "run_times": ["a search for a fragment's layers with the learned potential PET-MAD (82 atoms): 2,179 s on 16 vCPUs (AMD EPYC).", "anneals by molecular dynamics, and relaxations with a learned potential, and not DFT (74 atoms): 106 s on one shared H100.", "relaxations with a learned potential, and not DFT, 2 runs (74 to 75 atoms): 1 s each on one shared H100.", "rev-vdW-DF2 relaxation of a slab in our DFT code, 10 runs (74 to 75 atoms): 49 to 360 s each on 16 vCPUs (AMD EPYC, Intel Xeon).", "rev-vdW-DF2 single point on a slab in our DFT code, with a search for lower electronic states, 5 runs (74 to 75 atoms): 24 to 1,307 s each on 16 vCPUs (AMD EPYC, Intel Xeon).", "a search for a fragment's poses with the learned potential PET-MAD (65 atoms): 41 s on 16 vCPUs (AMD EPYC).", "a search for a fragment's poses among spectators with the learned potential PET-MAD (75 atoms): 379 s on 16 vCPUs (Intel Xeon).", "r²SCAN+rVV10 single point on a slab in our DFT code, with a search for lower electronic states, 3 runs (74 to 75 atoms): 177 to 262 s each on 16 vCPUs (AMD EPYC, Intel Xeon).", "optB88-vdW single point on a slab in our DFT code, with a search for lower electronic states, 3 runs (74 to 75 atoms): 43 to 145 s each on 16 vCPUs (AMD EPYC, Intel Xeon).", "RPBE single point on a slab in our DFT code, with a search for lower electronic states, 3 runs (74 to 75 atoms): 40 to 74 s each on 16 vCPUs (AMD EPYC, Intel Xeon).", "rev-vdW-DF2 force constants of an adsorbate by finite differences in our DFT code (75 atoms): 216 s on 16 vCPUs (Intel Xeon)."]}